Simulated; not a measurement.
{"material": "amorphous Hf₀.₇In₀.₃O₁.₈₅ on GaN", "family": "amorphous insulators on GaN and silicon carbide", "design": {"channel": "GaN", "host": "Hf", "guest": "In", "share": 0.3, "nitrogen": 0}, "what": "one cell of amorphous Hf₀.₇In₀.₃O₁.₈₅", "formula": "Hf28In12O74", "method": "Quenched from the melt with the learned potential PET-MAD, which also gave the vibrations, and relaxed with its cell in r²SCAN (our DFT code). The gap with vibrations is from one snapshot, so its difference from the gap at rest is noisy. A gap is at Γ. It passes over one filled level for every 20 anions, and up to as many empty ones that are spread over fewer than ten atoms. The optical permittivity is from r²SCAN in VASP.", "check_against_measurements": {"summary": "Barriers for holes were compared with 18 photoemission values from three groups, mostly of simple oxides on GaN. A change of insulator within one group's values was 0.63 eV off, against 1.03 eV for predicting no change, but among the metal oxides alone it was hardly better than predicting no change. Barriers for electrons failed the same check (1.6 eV off, no better than no change), and oxynitrides, the interface's own dipole and the other properties are unchecked.", "properties": {"barrier for holes": {"bar": "missed, with an error in a change of 0.63 eV, where 0.5 was allowed and predicting no change gives 1.03", "least_change_taken_as_resolved": "0.65 eV"}}, "failed": {"barrier for electrons": "an error in a change of 1.63 eV, against a bar of 0.50 and 1.60 for predicting no change"}}, "known_limit": "Against 12 measured cases on GaN and SiC, ten of this method's conduction edges were within about 0.8 eV, as often high as low. MgO's was about 3 eV too low, and that of an oxide of Al and Ti 1.5 eV too high. So a change in the barrier for electrons between insulators was no better than predicting none.", "caveats": ["By our own rule, a cell is partly crystallised if its cations' strongest Bragg peak is over half a perfect crystal's. Glassy ones have 0.15 to 0.4 of it, and some lie between.", "The hybrid's gaps of these glasses can miss those of real films by about 2 eV either way. Silica's is 9.9 eV against a measured 8.9 (Afanas'ev and Stesmans, 2000), and MgO's barriers on GaN are 2.3 eV for holes and 0.1 for electrons, against a measured 1.2 and 2.8 (Supardan and colleagues, 2019)."], "quench_ps": 14.4, "partly_crystallised": false, "density_g_cm3": 8.251, "optical_permittivity_zz": 4.019, "gap_ev": {"r2scan": 3.364, "hse06": 4.382, "dielectric_dependent_pbe0": 5.118, "dielectric_dependent_pbe0_with_vibrations": 4.967}, "cations": {"Hf": {"anions_around": 6.464, "median_bond_angstrom": 2.102}, "In": {"anions_around": 5.5, "median_bond_angstrom": 2.149}}, "largest_force_left_ev_angstrom": 0.035, "structure_from_learned_potential": {"lattice_angstrom": [[11.536, 0.0, 0.0], [0.0, 11.536, 0.0], [0.0, 0.0, 11.536]], "sites_fractional": [["O", 0.1282, 0.761, 0.486], ["Hf", 0.2276, 0.6581, 0.1264], ["O", 0.1886, 0.784, 0.2461], ["O", 0.7598, 0.0437, 0.1188], ["Hf", 0.5211, 0.3354, 0.0081], ["O", 0.9051, 0.1091, 0.3363], ["In", 0.2507, 0.6287, 0.5528], ["O", 0.3938, 0.944, 0.3321], ["Hf", 0.0733, 0.162, 0.7064], ["O", 0.1386, 0.2826, 0.3466], ["O", 0.6346, 0.7161, 0.6461], ["Hf", 0.2819, 0.3184, 0.8029], ["O", 0.3832, 0.21, 0.4073], ["In", 0.3977, 0.3692, 0.5068], ["O", 0.5808, 0.3516, 0.3083], ["O", 0.4278, 0.6018, 0.6171], ["Hf", 0.9235, 0.7264, 0.9634], ["Hf", 0.2472, 0.8568, 0.402], ["O", 0.9059, 0.9464, 0.6144], ["In", 0.2428, 0.3854, 0.1269], ["O", 0.0562, 0.3919, 0.1364], ["O", 0.3661, 0.7244, 0.4381], ["O", 0.4179, 0.3482, 0.1606], ["O", 0.5658, 0.4984, 0.0855], ["O", 0.7947, 0.8611, 0.9183], ["In", 0.0444, 0.8239, 0.6354], ["O", 0.7166, 0.9164, 0.7176], ["O", 0.584, 0.1962, 0.1032], ["In", 0.477, 0.8308, 0.2258], ["O", 0.8886, 0.7259, 0.5959], ["O", 0.3315, 0.946, 0.5383], ["In", 0.3757, 0.0858, 0.016], ["O", 0.2557, 0.2606, 0.9906], ["O", 0.2519, 0.4874, 0.7577], ["O", 0.4234, 0.3525, 0.6817], ["O", 0.7576, 0.2364, 0.4795], ["O", 0.3103, 0.5332, 0.2223], ["Hf", 0.4571, 0.5173, 0.7649], ["In", 0.0095, 0.7987, 0.2268], ["O", 0.4772, 0.1759, 0.8985], ["O", 0.4895, 0.5041, 0.4266], ["Hf", 0.2048, 0.627, 0.843], ["Hf", 0.8835, 0.5934, 0.4852], ["O", 0.0405, 0.6402, 0.1206], ["Hf", 0.8675, 0.9865, 0.7953], ["Hf", 0.7639, 0.0046, 0.2901], ["In", 0.0299, 0.4426, 0.9506], ["O", 0.8094, 0.6736, 0.0954], ["O", 0.2073, 0.5194, 0.0026], ["O", 0.0845, 0.297, 0.8557], ["O", 0.7471, 0.9908, 0.4693], ["Hf", 0.5026, 0.2041, 0.2591], ["O", 0.0016, 0.8593, 0.0528], ["O", 0.6094, 0.5446, 0.8324], ["Hf", 0.3102, 0.0045, 0.701], ["Hf", 0.4878, 0.5041, 0.2477], ["O", 0.3565, 0.1315, 0.1904], ["O", 0.892, 0.1424, 0.7051], ["O", 0.475, 0.9371, 0.0641], ["Hf", 0.6697, 0.7569, 0.8118], ["Hf", 0.4212, 0.7961, 0.9474], ["O", 0.2441, 0.4622, 0.4833], ["Hf", 0.0985, 0.363, 0.502], ["Hf", 0.973, 0.2444, 0.236], ["O", 0.5465, 0.6691, 0.2918], ["O", 0.3899, 0.7261, 0.1098], ["O", 0.9343, 0.3939, 0.3341], ["O", 0.8694, 0.4746, 0.0229], ["O", 0.5657, 0.8548, 0.4877], ["O", 0.0256, 0.0641, 0.8674], ["O", 0.8606, 0.8623, 0.293], ["O", 0.186, 0.7203, 0.6999], ["Hf", 0.7491, 0.3682, 0.3656], ["Hf", 0.7622, 0.2033, 0.0428], ["O", 0.5964, 0.7243, 0.9756], ["O", 0.1792, 0.2967, 0.6448], ["O", 0.7975, 0.6478, 0.8638], ["O", 0.723, 0.7017, 0.4423], ["O", 0.9903, 0.8411, 0.8167], ["Hf", 0.921, 0.5201, 0.1922], ["O", 0.4097, 0.4046, 0.8971], ["Hf", 0.5327, 0.6716, 0.4892], ["Hf", 0.8667, 0.117, 0.5241], ["O", 0.2513, 0.1453, 0.7833], ["Hf", 0.4912, 0.0017, 0.4739], ["O", 0.9388, 0.2082, 0.0511], ["Hf", 0.2295, 0.1384, 0.3098], ["O", 0.2088, 0.0274, 0.0144], ["O", 0.0201, 0.2017, 0.5368], ["O", 0.3885, 0.6551, 0.8509], ["O", 0.7956, 0.272, 0.206], ["Hf", 0.1014, 0.166, 0.9938], ["O", 0.9367, 0.6427, 0.3238], ["O", 0.1371, 0.9992, 0.6639], ["In", 0.6625, 0.912, 0.0326], ["O", 0.032, 0.609, 0.8768], ["O", 0.0142, 0.5016, 0.5491], ["O", 0.6532, 0.8657, 0.2125], ["O", 0.7527, 0.5156, 0.2499], ["In", 0.5856, 0.0626, 0.7966], ["O", 0.5494, 0.893, 0.857], ["O", 0.7614, 0.4781, 0.4951], ["Hf", 0.7058, 0.5455, 0.983], ["O", 0.6874, 0.3499, 0.9633], ["O", 0.1165, 0.1565, 0.1733], ["Hf", 0.752, 0.838, 0.5595], ["O", 0.4823, 0.0615, 0.6485], ["O", 0.157, 0.0021, 0.3713], ["O", 0.5902, 0.0764, 0.3363], ["In", 0.7349, 0.7064, 0.262], ["O", 0.7386, 0.0926, 0.8889], ["O", 0.3198, 0.9077, 0.839], ["In", 0.1282, 0.9037, 0.9212], ["O", 0.224, 0.7541, 0.9718]]}, "structure_after_r2scan": {"lattice_angstrom": [[11.372, -0.03, -0.13], [-0.03, 11.574, 0.044], [-0.13, 0.044, 11.561]], "sites_fractional": [["O", 0.1092, 0.7666, 0.4806], ["Hf", 0.2292, 0.6557, 0.1232], ["O", 0.1945, 0.7691, 0.2487], ["O", 0.7644, 0.0516, 0.1267], ["Hf", 0.52, 0.3382, 0.0093], ["O", 0.8987, 0.1129, 0.3436], ["In", 0.2299, 0.6119, 0.5468], ["O", 0.3823, 0.9476, 0.3286], ["Hf", 0.0665, 0.168, 0.7086], ["O", 0.142, 0.2533, 0.3596], ["O", 0.6253, 0.7174, 0.645], ["Hf", 0.2841, 0.3181, 0.7997], ["O", 0.3967, 0.194, 0.4111], ["In", 0.4074, 0.362, 0.5053], ["O", 0.589, 0.3514, 0.3096], ["O", 0.4166, 0.5939, 0.6111], ["Hf", 0.9273, 0.7252, 0.9703], ["Hf", 0.2411, 0.8488, 0.4047], ["O", 0.8992, 0.9482, 0.6143], ["In", 0.2459, 0.3842, 0.1262], ["O", 0.0595, 0.3936, 0.1459], ["O", 0.3543, 0.7173, 0.4408], ["O", 0.4221, 0.3492, 0.1633], ["O", 0.5701, 0.499, 0.0873], ["O", 0.7954, 0.8618, 0.9254], ["In", 0.0426, 0.8309, 0.6367], ["O", 0.7144, 0.9121, 0.7195], ["O", 0.5864, 0.1984, 0.103], ["In", 0.4765, 0.837, 0.2264], ["O", 0.8866, 0.7278, 0.6046], ["O", 0.3207, 0.9556, 0.5307], ["In", 0.3799, 0.0884, 0.0154], ["O", 0.259, 0.2626, 0.9886], ["O", 0.2481, 0.4866, 0.7556], ["O", 0.4241, 0.351, 0.6826], ["O", 0.7409, 0.2358, 0.4837], ["O", 0.3171, 0.5331, 0.2189], ["Hf", 0.455, 0.5197, 0.762], ["In", 0.0169, 0.8096, 0.2357], ["O", 0.4746, 0.182, 0.8953], ["O", 0.5015, 0.5008, 0.4293], ["Hf", 0.202, 0.6281, 0.836], ["Hf", 0.8986, 0.6048, 0.487], ["O", 0.0393, 0.6393, 0.1156], ["Hf", 0.8651, 0.9838, 0.7986], ["Hf", 0.7626, 0.0013, 0.294], ["In", 0.0316, 0.4439, 0.9518], ["O", 0.8083, 0.6675, 0.0981], ["O", 0.2074, 0.5165, 0.9999], ["O", 0.0807, 0.2973, 0.855], ["O", 0.7345, 0.9916, 0.472], ["Hf", 0.5074, 0.2058, 0.2602], ["O", 0.0059, 0.8605, 0.059], ["O", 0.6108, 0.5489, 0.8276], ["Hf", 0.305, 0.0075, 0.6975], ["Hf", 0.4962, 0.5049, 0.2495], ["O", 0.3601, 0.1346, 0.1877], ["O", 0.881, 0.1408, 0.7087], ["O", 0.4768, 0.9399, 0.0629], ["Hf", 0.6666, 0.7568, 0.8132], ["Hf", 0.4215, 0.7962, 0.9455], ["O", 0.2513, 0.4449, 0.4679], ["Hf", 0.0967, 0.3603, 0.4932], ["Hf", 0.9808, 0.2408, 0.2417], ["O", 0.5429, 0.6722, 0.2944], ["O", 0.3907, 0.7311, 0.1077], ["O", 0.9509, 0.3863, 0.3475], ["O", 0.8707, 0.4736, 0.0241], ["O", 0.556, 0.8535, 0.4801], ["O", 0.0246, 0.0649, 0.8676], ["O", 0.8624, 0.8617, 0.3024], ["O", 0.1829, 0.7189, 0.692], ["Hf", 0.7598, 0.3697, 0.3732], ["Hf", 0.765, 0.2096, 0.0469], ["O", 0.5924, 0.7224, 0.9711], ["O", 0.1749, 0.2982, 0.6435], ["O", 0.7986, 0.6521, 0.8671], ["O", 0.7261, 0.6993, 0.4447], ["O", 0.9898, 0.8423, 0.8193], ["Hf", 0.9246, 0.5204, 0.193], ["O", 0.4108, 0.4096, 0.8955], ["Hf", 0.5245, 0.6708, 0.4908], ["Hf", 0.8544, 0.1185, 0.5297], ["O", 0.2491, 0.1455, 0.7824], ["Hf", 0.4876, 0.0061, 0.47], ["O", 0.9423, 0.2097, 0.0524], ["Hf", 0.2344, 0.116, 0.3053], ["O", 0.2113, 0.0282, 0.0172], ["O", 0.0031, 0.2135, 0.5441], ["O", 0.3875, 0.6579, 0.8449], ["O", 0.8057, 0.2854, 0.2063], ["Hf", 0.1031, 0.1666, 0.9926], ["O", 0.9434, 0.6451, 0.3207], ["O", 0.1296, 0.0061, 0.6587], ["In", 0.6653, 0.9243, 0.0312], ["O", 0.0298, 0.6096, 0.8753], ["O", 0.0499, 0.5245, 0.5382], ["O", 0.6562, 0.8641, 0.2078], ["O", 0.7575, 0.5162, 0.2602], ["In", 0.5817, 0.068, 0.7969], ["O", 0.5485, 0.8978, 0.8581], ["O", 0.7927, 0.4752, 0.5029], ["Hf", 0.7058, 0.5456, 0.9803], ["O", 0.6863, 0.352, 0.9616], ["O", 0.1238, 0.16, 0.1709], ["Hf", 0.7461, 0.8364, 0.5603], ["O", 0.4797, 0.0604, 0.6464], ["O", 0.1397, 0.9793, 0.3365], ["O", 0.588, 0.0677, 0.326], ["In", 0.7371, 0.7062, 0.2642], ["O", 0.7356, 0.0891, 0.8967], ["O", 0.3141, 0.9088, 0.8349], ["In", 0.1303, 0.9043, 0.9241], ["O", 0.2228, 0.7513, 0.9673]]}, "run_times": ["r²SCAN and HSE06 on the channel's crystal in our DFT code (4 atoms): 11 s on 16 vCPUs (Intel Xeon).", "melt, quench and vibrations of the glass with PET-MAD, 6 runs (114 atoms): 968 to 2,428 s each on 4 vCPUs (AMD EPYC, Intel Xeon).", "r²SCAN relaxation of the glass in our DFT code, 6 runs (114 atoms): 215 to 693 s each on 16 vCPUs (AMD EPYC, Intel Xeon).", "levels of the glass in our DFT code, once with HSE06 and twice with dielectric-dependent PBE0, 6 runs (114 atoms): 600 to 2,078 s each on 16 vCPUs (AMD EPYC, Intel Xeon).", "melt and quench of the insulator on the channel with PET-MAD, 10 runs (291 atoms): 812 to 2,088 s each on 16 vCPUs (AMD EPYC, Intel Xeon).", "r²SCAN relaxation of the stack in our DFT code, 10 runs (381 atoms): 445 to 1,617 s each on 16 vCPUs (AMD EPYC, Intel Xeon)."]}